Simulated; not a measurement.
{"formula": "Li2Ta3N5", "space_group": "C2/m", "property": "core-level shift in X-ray photoemission", "of": {"line": "Li 1s", "reference": "lithium, in space group 229"}, "method": {"name": "r²SCAN without spin–orbit coupling, with a core electron lifted to the Fermi level on one atom in a supercell of 60 atoms, and the valence electrons relaxed (ΔSCF). Our own script subtracts the reference crystal's result", "program": "VASP 6.6.1", "known_error": "In our tests on 43 lines of metals it missed the measured shifts by 0.3 eV on average, and Pd's and Pt's in intermetallics were about 0.6 too high."}, "notes": ["The sites of Li are numbered as the structure lists them, and a value without a site is the mean over its atoms.", "A positive shift is a higher binding energy than the reference's. The initial-state part is from the level's depth in the ground state, and the screening part is positive where the hole is screened less well than in the reference. Satellites, vibrations and surfaces are left out.", "The level's depth is from the crystal's own cell, and the screening part from two runs of the supercell with the same settings, with the hole and without. There the hole's atom is a species of its own, and the others may have softer PAW files.", "The reference was calculated at its measured structure."], "structure": {"cell": {"a": 9.818, "b": 4.194, "c": 9.634, "beta": 91.06}, "sites": [["Li", "4i", 0.0429, 0, 0.3465], ["Li", "4i", 0.1481, 0, 0.0474], ["Ta", "4i", 0.263, 0, 0.755], ["Ta", "4i", 0.358, 0, 0.4528], ["Ta", "4i", 0.4451, 0, 0.144], ["N", "4i", 0.0693, 0, 0.8439], ["N", "4i", 0.1546, 0, 0.5492], ["N", "4i", 0.2501, 0, 0.2492], ["N", "4i", 0.3622, 0, 0.9461], ["N", "4i", 0.4539, 0, 0.6541]], "relaxed_in": "r²SCAN", "starting_structure": "a calculated one from the Materials Project"}, "values": {"binding_energy_from_the_fermi_level_eV": 54.87, "binding_energy_shift_eV": 0.17, "initial_state_part_eV": -1.18, "screening_part_eV": 1.34, "binding_energy_from_the_fermi_level_by_site_eV": {"Li1": 54.91, "Li2": 54.83}, "binding_energy_shift_by_site_eV": {"Li1": 0.21, "Li2": 0.13}, "initial_state_part_by_site_eV": {"Li1": -1.11, "Li2": -1.24}, "screening_part_by_site_eV": {"Li1": 1.31, "Li2": 1.37}, "counted_from": "the Fermi level", "reference_counted_from": "the Fermi level"}, "ground_state": {"method": "r²SCAN", "program": "our DFT code", "energy_above_hull_meV_per_atom": 20, "magnetic_order": "none"}, "run_times": {"this_property": ["VASP, r²SCAN ground state with its core levels, 2 runs: 23 s (1 atom, 22×22×22 k-mesh) and 7.4 min (20 atoms, 432 k-points) on 16 vCPUs (AMD EPYC).", "VASP, r²SCAN ΔSCF core-level binding energy from a ground state and a core-hole run, 3 runs: from 53 s (27 atoms, 4×4×4 k-mesh) to 9.8 min (60 atoms, 45 k-points) on 16 vCPUs, summing to 18 min.", "Together these used 7.0 vCPU-hours.", "Its runs, timed or not, include those on its reference."]}}